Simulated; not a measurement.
{"film": "amorphous In–Zn oxide (In:Zn = 1:3)", "defect": "an oxygen vacancy", "method": "Plane-wave PAW DFT in VASP 6.6.1, with the potentials In_d, Ga_d_GW, Zn, O and H, at 450 eV, in a periodic amorphous cell of about 72 metal atoms, made self-consistent at the one k-point (¼, ¼, ¼). Each run begins with a rough one in PBEsol, which in a charged cell gives a BRMIX warning, as it starts from neutral atoms. Every run is a single point at a structure that r²SCAN relaxed in our DFT code, in a cell that a learned potential had quenched. A defect's structure is a minimum from a search about one site. It needn't be the lowest there, nor its charge the stable one. The cell has one defect for about 100 O, and a uniform background cancels any charge. Its O are matched to the perfect film's by the least movement, which also names any vacant site, and a distance from the defect is from the nearest of that site and its H. r²SCAN and LAK are meta-GGAs, and HSE06 is a screened hybrid. A quadrupole coupling, as NMR sees it, is C_Q = eQV_zz/h, where V_zz is the largest principal value in size of the electric field gradient at the nucleus, with the atoms at rest and no spin. η is that tensor's asymmetry, from 0 to 1, and near 1 the sign of C_Q means little. Q is 2.85783 for ²H, −25.58 for ¹⁷O, 772 for ¹¹⁵In, 107 for ⁷¹Ga and 122 for ⁶⁷Zn, in mb (Pyykkö, Mol. Phys. 116, 1328, 2018), the last good to 8%. The cores are frozen, so their polarisation is left out. The atoms described are any H, any hydroxyl's O, the nearest metal to any H on metal and, where electrons are trapped, the nearby metal or pair of metals whose spheres gain most s electrons in r²SCAN. Beside an H, those must also match the metals that hold the electrons in our DFT code. If that leaves no O or no metal, the most changed one is added, which is that within 4 Å whose 1s level the defect moves most, up or down. In, Ga and Zn count as bonded to O within 2.65, 2.35 and 2.5 Å, and to H within 2.45, 2.2 and 2.25, and H to O within 1.3.", "film's_making": "The film is modelled by 7 cubic, periodic and stoichiometric cells of 153 atoms, with no surface and no hydrogen of their own. A learned potential cooled each from a melt, at 30 K/ps from 1,900 to 700 K, at no pressure. Most compositions were cooled more slowly, but those like this one then tend to crystallise. 3 more of this film's cells were dropped for beginning to crystallise. r²SCAN relaxed the cells to zero pressure, though a cube keeps a shear stress of about 1 GPa, and aged them: it put a vacancy (neutral, and +2) or a proton at each O, or a hydride beside each metal atom, relaxed, undid that and relaxed again, and kept any form that was over 0.04 eV lower with no O–O or metal–metal bond. A wider search can still find lower ones. A sputtered or ALD film isn't made so, and its structure may differ.", "known_errors": "Against PySCF's r²SCAN with all electrons in 11 small molecules, the gradients at In, Ga and Zn were on average 10 to 12% too small with the usual potentials, and 2 to 4% with semicore ones, which free the next s and p shells. With either they were about 4% too small at O, and 3% too large at H. In four cells of amorphous InGaZnO₄, semicore potentials raised In's by 10%, Ga's by 9% and Zn's by 4%. No value here is corrected for that. In five defects' cells with the usual potentials, a cutoff of 600 eV or four k-points moved an element's in r²SCAN by under 1% on average. No larger cell was tried, and no second code has repeated a film.", "lab_check": "Against seven measured couplings of Zn, Ga and O in crystalline oxides and hydroxides, r²SCAN's median miss was 20%, which misses our bar of 15%, LAK's 20% and HSE06's 18%. r²SCAN's were 20 to 26% too small at three Ga, 43% at the one Zn, and up to 17% too large at three O. With semicore potentials, which we tried afterwards, its median miss was 18%. We found none at In or H, or in a film.", "series": "Quadrupole couplings: oxygen vacancies in amorphous In–Zn oxide (In:Zn = 1:3)", "cell": {"name": "cell 3, site 128", "atoms_with_no_defect": "In18 Zn54 O81", "side_Å": 12.39, "film's_density_g/cm³": 6.03}, "charge": "0", "metals_about_the_vacant_site_in_the_perfect_film": "InZn3", "atoms_within_4_Å_of_the_defect_or_described_below,_by_their_numbers_in_this_cell,_xyz_in_Å": "the vacant site: 0.00 0.00 0.00; Zn 65: 0.43 1.48 0.72; Zn 44: 1.62 -0.58 -0.37; In 5: -0.76 0.54 -1.74; Zn 64: -0.98 -1.76 1.37; O 140: -2.54 1.15 -0.76; O 81: -0.11 -1.32 -2.58; O 117: -0.94 1.65 2.25; O 73: 0.64 -2.17 2.21; O 113: 1.67 -2.61 -0.69; In 11: -2.81 1.10 1.39; O 142: 3.01 -0.97 1.05; O 149: 2.59 -0.27 -2.09; O 98: 2.18 2.07 1.47; O 135: -2.72 -1.06 1.68; O 109: 0.14 3.46 0.19; O 90: -1.21 -3.34 0.26; O 125: -0.02 2.08 -2.89; In 15: -0.12 -3.27 -1.65", "nuclei": [{"nucleus": "¹⁷O of atom 73", "is": "the most changed O within 4 Å", "neighbours_(and_how_many_O_each_metal_has)": "Zn at 1.87 Å (3 O), Zn at 2.00 Å (5 O), Zn at 2.01 Å (4 O), In at 2.26 Å (6 O)", "from_the_defect_Å": 3.16, "in_the_perfect_film": "Zn at 1.93 Å (4 O), Zn at 1.96 Å (4 O), Zn at 2.00 Å (4 O), In at 2.26 Å (6 O)", "moved_from_there_Å": 0.05, "in_the_perfect_film_in_r²SCAN": {"C_Q_MHz": -2.21, "η": 0.16}, "C_Q_MHz": {"r²SCAN": -2.7, "LAK": -2.56, "HSE06": -2.87}, "η": {"r²SCAN": 0.39, "LAK": 0.38, "HSE06": 0.37}}, {"nucleus": "¹¹⁵In of atom 5", "is": "a metal with a share of the trapped electrons", "neighbours": "O at 2.05, 2.12, 2.14 and 2.41 Å; nearest metal Zn at 2.90 Å", "from_the_defect_Å": 1.98, "in_the_perfect_film": "O at 2.03, 2.10, 2.14, 2.19 and 2.24 Å; nearest metal Zn at 2.90 Å", "moved_from_there_Å": 0.27, "s_electrons_gained_in_r²SCAN": 0.05, "in_the_perfect_film_in_r²SCAN": {"C_Q_MHz": 112, "η": 0.47}, "C_Q_MHz": {"r²SCAN": 130, "LAK": 124, "HSE06": 134}, "η": {"r²SCAN": 0.24, "LAK": 0.29, "HSE06": 0.29}}, {"nucleus": "⁶⁷Zn of atom 65", "is": "a metal with a share of the trapped electrons", "neighbours": "O at 1.98, 2.06 and 2.07 Å; nearest metal Zn at 2.61 Å", "from_the_defect_Å": 1.7, "in_the_perfect_film": "O at 1.94, 1.95, 2.00 and 2.02 Å; nearest metal Zn at 2.86 Å", "moved_from_there_Å": 0.28, "s_electrons_gained_in_r²SCAN": 0.05, "in_the_perfect_film_in_r²SCAN": {"C_Q_MHz": 16.1, "η": 0.78}, "C_Q_MHz": {"r²SCAN": 10.6, "LAK": 11.4, "HSE06": 11.3}, "η": {"r²SCAN": 0.59, "LAK": 0.66, "HSE06": 0.7}}], "other_atoms_within_4_Å": {"columns": "the atom (and its neighbours), its distance from the defect in Å, C_Q in MHz in the perfect film in r²SCAN, the same here in r²SCAN, LAK and HSE06, and η here in r²SCAN", "rows": ["Zn 44 (3 O, was 4 O) 1.76 16.6 12.2 12.9 12.8 0.26", "Zn 64 (3 O, was 4 O) 2.44 16.0 46.7 47.4 47.3 0.50", "O 140 (In2Zn2) 2.89 -1.60 -1.80 -1.61 -1.88 0.24", "O 81 (In2Zn2) 2.90 2.49 2.57 2.51 2.64 0.55", "O 117 (In2Zn2) 2.94 1.78 1.54 1.41 1.58 0.42", "O 113 (In2Zn2) 3.18 2.21 -1.45 -1.29 -1.65 0.84", "In 11 (6 O) 3.32 158 139 138 147 0.94", "O 142 (InZn3) 3.33 1.66 1.89 1.82 1.95 0.49", "O 149 (Zn4) 3.34 2.59 2.20 2.09 2.27 0.59", "O 98 (Zn4) 3.34 1.54 1.15 1.16 -1.15 0.92", "O 135 (InZn3) 3.36 -2.52 -2.66 -2.62 -2.65 0.45", "O 109 (InZn3) 3.47 -1.67 -1.56 -1.41 -1.75 0.22", "O 90 (In2Zn2) 3.56 1.55 -1.11 -1.02 -1.22 0.78", "O 125 (InZn3) 3.56 -3.49 2.97 2.77 3.15 0.96", "In 15 (6 O) 3.66 -73 53 52 55 0.87"]}, "run_times": ["r²SCAN ground state, with core levels and field gradients, in VASP, 2 runs (152 to 153 atoms): 362 to 624 s each on 16 vCPUs (AMD EPYC).", "LAK ground state, with core levels and field gradients, in VASP (152 atoms): 683 s on 16 vCPUs (AMD EPYC).", "HSE06 ground state, with core levels and field gradients, in VASP (152 atoms): 2,619 s on 16 vCPUs (AMD EPYC)."]}